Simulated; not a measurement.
{"series": "Wet etching by water, with 3 further water molecules: Si–NH₂, with NH₂ or OH on the centre", "what_changes": "the number of OH groups on the centre", "about": "These values are gathered from the members' own records, and the series may have further members that aren't given here. A pair of members is compared in the methods that have both. The methods disagree on it if two put it in opposite orders, each by more than any stated margin, and it's otherwise too close to tell if one is within that margin. Signs are counted likewise. A percentage is null where the mean size is within the margin. Agreement between methods doesn't show that they're right.", "quantities": [{"quantity": "the free-energy barrier at 25 °C, in kJ/mol, as the largest rise from the separate reactants, their complex or an intermediate", "methods_and_checks": ["Each cluster is a free molecule, whose name gives the bond that breaks after a dash, or as atoms 1 and 2 of its SMILES, and one step's rate isn't a film's etch rate. The functionals' values are def2-TZVPD single points by PySCF 2.15.1, in SMD water unless another continuum is named, on B3LYP-D4's structures, which a learned potential proposed, and with B3LYP-D4's vibrations. Any CCSD(T) is Psi4 1.11's DLPNO, with MP2's correction to the basis limit and ωB97M-V's solvation. The separate reactants are the cluster alone, and the etchant with its waters, each at 1 mol/L but for water, which is pure. Every method's barrier is along the path whose top is the lowest found by ωB97M-V, though it may start from a minimum beside that path, and every method's highest free energy is on that same path, which needn't be the lowest by the other methods. These calculations missed their check against measurements. ωB97M-V's barriers are 13 kJ/mol (17%) off on average for molecules in water, and order 49 of 53 clearly different pairs rightly, but its differences are about as far off as the measured ones are large. Against films' etch rates it's 27 kJ/mol (30%) off for Si, Ge and their compounds, and 44 (54%) too low for metals' oxides. It orders only 24 of 35 clear pairs of films rightly, and wrongly makes nitride faster than silica in dilute HF, and Ge slower than Si in H₂O₂."], "members": [{"member": "Si(NH₂)₃–NH₂", "note": "Associative.", "ωB97M-V": 74.8, "PBE0-D3(BJ)": 69.7, "r²SCAN-D4": 62.8, "LC-ωPBE-D3(BJ)": 72.1, "CCSD(T)": 83.5, "ωB97M-V in C-PCM": 78.3}, {"member": "Si(NH₂)₂(OH)–NH₂", "note": "Associative.", "ωB97M-V": 59.4, "PBE0-D3(BJ)": 49.2, "r²SCAN-D4": 39.0, "LC-ωPBE-D3(BJ)": 52.0, "CCSD(T)": 66.7, "ωB97M-V in C-PCM": 70.1}, {"member": "Si(NH₂)(OH)₂–NH₂", "note": "Associative.", "ωB97M-V": 56.9, "PBE0-D3(BJ)": 52.2, "r²SCAN-D4": 45.0, "LC-ωPBE-D3(BJ)": 54.9, "CCSD(T)": 65.1, "ωB97M-V in C-PCM": 62.4}, {"member": "Si(OH)₃–NH₂", "note": "Associative.", "ωB97M-V": 53.9, "PBE0-D3(BJ)": 47.2, "r²SCAN-D4": 35.9, "LC-ωPBE-D3(BJ)": 52.7, "CCSD(T)": 62.3, "ωB97M-V in C-PCM": 53.3}], "agreement": {"margin": 4.0, "all methods": {"on_each_member's_sign": {"agree": 4, "disagree": 0}, "on_each_pair's_order": {"agree": 3, "disagree": 1, "too_close_to_tell": 2}}, "PBE0-D3(BJ) against ωB97M-V": {"on_each_member's_sign": {"agree": 4, "disagree": 0}, "on_each_pair's_order": {"agree": 3, "disagree": 0, "too_close_to_tell": 3}, "mean_difference": -6.67, "mean_absolute_difference_as_percent_of_the_mean_size": 10.9, "mean_absolute_difference_in_changes_between_members_as_percent_of_their_mean_size": 27.8}, "r²SCAN-D4 against ωB97M-V": {"on_each_member's_sign": {"agree": 4, "disagree": 0}, "on_each_pair's_order": {"agree": 3, "disagree": 0, "too_close_to_tell": 3}, "mean_difference": -15.6, "mean_absolute_difference_as_percent_of_the_mean_size": 25.4, "mean_absolute_difference_in_changes_between_members_as_percent_of_their_mean_size": 48.3}, "LC-ωPBE-D3(BJ) against ωB97M-V": {"on_each_member's_sign": {"agree": 4, "disagree": 0}, "on_each_pair's_order": {"agree": 3, "disagree": 0, "too_close_to_tell": 3}, "mean_difference": -3.32, "mean_absolute_difference_as_percent_of_the_mean_size": 5.4, "mean_absolute_difference_in_changes_between_members_as_percent_of_their_mean_size": 29.6}, "CCSD(T) against ωB97M-V": {"on_each_member's_sign": {"agree": 4, "disagree": 0}, "on_each_pair's_order": {"agree": 4, "disagree": 0, "too_close_to_tell": 2}, "mean_difference": 8.15, "mean_absolute_difference_as_percent_of_the_mean_size": 13.3, "mean_absolute_difference_in_changes_between_members_as_percent_of_their_mean_size": 6.7}, "ωB97M-V in C-PCM against ωB97M-V": {"on_each_member's_sign": {"agree": 4, "disagree": 0}, "on_each_pair's_order": {"agree": 4, "disagree": 0, "too_close_to_tell": 2}, "mean_difference": 4.77, "mean_absolute_difference_as_percent_of_the_mean_size": 8.3, "mean_absolute_difference_in_changes_between_members_as_percent_of_their_mean_size": 55.1}}}, {"quantity": "the path's highest free energy above the separate reactants at 25 °C, in kJ/mol", "methods_and_checks": ["Each cluster is a free molecule, whose name gives the bond that breaks after a dash, or as atoms 1 and 2 of its SMILES, and one step's rate isn't a film's etch rate. The functionals' values are def2-TZVPD single points by PySCF 2.15.1, in SMD water unless another continuum is named, on B3LYP-D4's structures, which a learned potential proposed, and with B3LYP-D4's vibrations. Any CCSD(T) is Psi4 1.11's DLPNO, with MP2's correction to the basis limit and ωB97M-V's solvation. The separate reactants are the cluster alone, and the etchant with its waters, each at 1 mol/L but for water, which is pure. Every method's barrier is along the path whose top is the lowest found by ωB97M-V, though it may start from a minimum beside that path, and every method's highest free energy is on that same path, which needn't be the lowest by the other methods. These calculations missed their check against measurements. ωB97M-V's barriers are 13 kJ/mol (17%) off on average for molecules in water, and order 49 of 53 clearly different pairs rightly, but its differences are about as far off as the measured ones are large. Against films' etch rates it's 27 kJ/mol (30%) off for Si, Ge and their compounds, and 44 (54%) too low for metals' oxides. It orders only 24 of 35 clear pairs of films rightly, and wrongly makes nitride faster than silica in dilute HF, and Ge slower than Si in H₂O₂."], "members": [{"member": "Si(NH₂)₃–NH₂", "ωB97M-V": 74.8, "PBE0-D3(BJ)": 69.7, "r²SCAN-D4": 62.8, "LC-ωPBE-D3(BJ)": 72.1, "CCSD(T)": 83.5, "ωB97M-V in C-PCM": 78.3}, {"member": "Si(NH₂)₂(OH)–NH₂", "ωB97M-V": 59.4, "PBE0-D3(BJ)": 49.2, "r²SCAN-D4": 39.0, "LC-ωPBE-D3(BJ)": 52.0, "CCSD(T)": 66.7, "ωB97M-V in C-PCM": 70.1}, {"member": "Si(NH₂)(OH)₂–NH₂", "ωB97M-V": 56.9, "PBE0-D3(BJ)": 51.6, "r²SCAN-D4": 44.4, "LC-ωPBE-D3(BJ)": 54.9, "CCSD(T)": 65.1, "ωB97M-V in C-PCM": 62.4}, {"member": "Si(OH)₃–NH₂", "ωB97M-V": 53.9, "PBE0-D3(BJ)": 47.2, "r²SCAN-D4": 35.9, "LC-ωPBE-D3(BJ)": 52.7, "CCSD(T)": 62.3, "ωB97M-V in C-PCM": 53.3}], "agreement": {"margin": 4.0, "all methods": {"on_each_member's_sign": {"agree": 4, "disagree": 0}, "on_each_pair's_order": {"agree": 3, "disagree": 1, "too_close_to_tell": 2}}, "PBE0-D3(BJ) against ωB97M-V": {"on_each_member's_sign": {"agree": 4, "disagree": 0}, "on_each_pair's_order": {"agree": 3, "disagree": 0, "too_close_to_tell": 3}, "mean_difference": -6.82, "mean_absolute_difference_as_percent_of_the_mean_size": 11.1, "mean_absolute_difference_in_changes_between_members_as_percent_of_their_mean_size": 25.6}, "r²SCAN-D4 against ωB97M-V": {"on_each_member's_sign": {"agree": 4, "disagree": 0}, "on_each_pair's_order": {"agree": 3, "disagree": 0, "too_close_to_tell": 3}, "mean_difference": -15.7, "mean_absolute_difference_as_percent_of_the_mean_size": 25.7, "mean_absolute_difference_in_changes_between_members_as_percent_of_their_mean_size": 47.1}, "LC-ωPBE-D3(BJ) against ωB97M-V": {"on_each_member's_sign": {"agree": 4, "disagree": 0}, "on_each_pair's_order": {"agree": 3, "disagree": 0, "too_close_to_tell": 3}, "mean_difference": -3.32, "mean_absolute_difference_as_percent_of_the_mean_size": 5.4, "mean_absolute_difference_in_changes_between_members_as_percent_of_their_mean_size": 29.6}, "CCSD(T) against ωB97M-V": {"on_each_member's_sign": {"agree": 4, "disagree": 0}, "on_each_pair's_order": {"agree": 4, "disagree": 0, "too_close_to_tell": 2}, "mean_difference": 8.15, "mean_absolute_difference_as_percent_of_the_mean_size": 13.3, "mean_absolute_difference_in_changes_between_members_as_percent_of_their_mean_size": 6.7}, "ωB97M-V in C-PCM against ωB97M-V": {"on_each_member's_sign": {"agree": 4, "disagree": 0}, "on_each_pair's_order": {"agree": 4, "disagree": 0, "too_close_to_tell": 2}, "mean_difference": 4.77, "mean_absolute_difference_as_percent_of_the_mean_size": 8.3, "mean_absolute_difference_in_changes_between_members_as_percent_of_their_mean_size": 55.1}}}, {"quantity": "the free energy of the whole reaction with the neutral reagent, between separate molecules with no explicit water at 25 °C, in kJ/mol", "methods_and_checks": ["Each cluster is a free molecule, whose name gives the bond that breaks after a dash, or as atoms 1 and 2 of its SMILES, and one step's rate isn't a film's etch rate. The functionals' values are def2-TZVPD single points by PySCF 2.15.1, in SMD water unless another continuum is named, on B3LYP-D4's structures, which a learned potential proposed, and with B3LYP-D4's vibrations. Any CCSD(T) is Psi4 1.11's DLPNO, with MP2's correction to the basis limit and ωB97M-V's solvation. The separate reactants are the cluster alone, and the etchant with its waters, each at 1 mol/L but for water, which is pure.", "Against eight measured equilibria, ωB97M-V's net reactions are 28 kJ/mol (109%) too favourable for the four in which HF replaces a borate's OH, and 6 (47%) off on average for the rest."], "members": [{"member": "Si(NH₂)₃–NH₂", "ωB97M-V": -51.2, "PBE0-D3(BJ)": -48.8, "r²SCAN-D4": -53.6, "LC-ωPBE-D3(BJ)": -48.7, "CCSD(T)": -50.5, "ωB97M-V in C-PCM": -54.9}, {"member": "Si(NH₂)₂(OH)–NH₂", "ωB97M-V": -50.6, "PBE0-D3(BJ)": -48.2, "r²SCAN-D4": -52.9, "LC-ωPBE-D3(BJ)": -48.1, "CCSD(T)": -50.1, "ωB97M-V in C-PCM": -55.1}, {"member": "Si(NH₂)(OH)₂–NH₂", "ωB97M-V": -47.7, "PBE0-D3(BJ)": -45.5, "r²SCAN-D4": -50.4, "LC-ωPBE-D3(BJ)": -44.7, "CCSD(T)": -47.5, "ωB97M-V in C-PCM": -53.0}, {"member": "Si(OH)₃–NH₂", "ωB97M-V": -44.4, "PBE0-D3(BJ)": -42.2, "r²SCAN-D4": -47.3, "LC-ωPBE-D3(BJ)": -41.1, "CCSD(T)": -44.9, "ωB97M-V in C-PCM": -50.0}], "agreement": {"margin": 4.0, "all methods": {"on_each_member's_sign": {"agree": 4, "disagree": 0}, "on_each_pair's_order": {"agree": 2, "disagree": 0, "too_close_to_tell": 4}}, "PBE0-D3(BJ) against ωB97M-V": {"on_each_member's_sign": {"agree": 4, "disagree": 0}, "on_each_pair's_order": {"agree": 2, "disagree": 0, "too_close_to_tell": 4}, "mean_difference": 2.3, "mean_absolute_difference_as_percent_of_the_mean_size": 4.7, "mean_absolute_difference_in_changes_between_members_as_percent_of_their_mean_size": null}, "r²SCAN-D4 against ωB97M-V": {"on_each_member's_sign": {"agree": 4, "disagree": 0}, "on_each_pair's_order": {"agree": 2, "disagree": 0, "too_close_to_tell": 4}, "mean_difference": -2.57, "mean_absolute_difference_as_percent_of_the_mean_size": 5.3, "mean_absolute_difference_in_changes_between_members_as_percent_of_their_mean_size": null}, "LC-ωPBE-D3(BJ) against ωB97M-V": {"on_each_member's_sign": {"agree": 4, "disagree": 0}, "on_each_pair's_order": {"agree": 2, "disagree": 0, "too_close_to_tell": 4}, "mean_difference": 2.82, "mean_absolute_difference_as_percent_of_the_mean_size": 5.8, "mean_absolute_difference_in_changes_between_members_as_percent_of_their_mean_size": null}, "CCSD(T) against ωB97M-V": {"on_each_member's_sign": {"agree": 4, "disagree": 0}, "on_each_pair's_order": {"agree": 2, "disagree": 0, "too_close_to_tell": 4}, "mean_difference": 0.225, "mean_absolute_difference_as_percent_of_the_mean_size": 1.0, "mean_absolute_difference_in_changes_between_members_as_percent_of_their_mean_size": null}, "ωB97M-V in C-PCM against ωB97M-V": {"on_each_member's_sign": {"agree": 4, "disagree": 0}, "on_each_pair's_order": {"agree": 2, "disagree": 0, "too_close_to_tell": 4}, "mean_difference": -4.77, "mean_absolute_difference_as_percent_of_the_mean_size": 9.9, "mean_absolute_difference_in_changes_between_members_as_percent_of_their_mean_size": null}}}]}